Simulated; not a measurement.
{"material": "amorphous SiO₂/largely crystalline HfO₂ with an oxide layer of 50% B and 50% Zr", "family": "dipole layers between amorphous silica and largely crystalline hafnia", "design": {"dopant": "B", "codopant": "Zr", "share": 50}, "added_cations_1e14_per_cm2": {"B": 3.63, "Zr": 3.63}, "method": "Learned potentials made this structure. NEP89 quenched the two films, and PET-MAD relaxed them, and then, with every mass set to 25 u, melted the middle of the stack at 5000 K, held it at 3200 K for 4.5 ps, cooled it to 1400 K in 9 ps and then to 100 K, and relaxed it. r²SCAN at 500 eV (PAW, Γ point, dipole correction) then relaxed it for up to 12 steps, towards 0.12 eV/Å. Atoms tagged 0 stayed where the potentials put them, and those tagged 2 moved as one body. The undoped stacks' and crystalline oxides' values were calculated beforehand in the DFT code, with the same PAW files. A threshold shift is the vacuum step of a blank, which is the same stack with a layer of HfO₂, less this stack's.", "check_against_measurements": "This method missed its check: for six elements, differences between mean shifts were 0.32 V off, where 0.25 was allowed and predicting no change gives 0.44. That supports a large change's direction, and not its size. The other quantities are unchecked. No measured shift was compared for B. No measured shift was compared for Zr.", "limits": "There is no silicon channel, gate metal or fixed charge, and the layer was put at the interface by hand. The potentials have no explicit long-range electrostatics. PET-MAD's energies favour large dipoles more than r²SCAN's do, so it probably exaggerates differences between layers. The slab's free faces can set its gap. The melt's height is fixed by an assumed volume for each oxide, which the added thickness mostly repeats.", "note": "This is one small glass. Its step scatters from glass to glass by 0.6 to 1.2 V, depending on the layer, so only the mean of many is a prediction. A state's shares are as the DFT code divides it among the atoms, and another division would give other shares.", "zero_of_the_shifts": "The blank only adds HfO₂ to HfO₂, which should shift nothing, yet its vacuum step lies 0.26 ± 0.05 V from that of the stack with no layer, for an unknown cause. So the zero of these shifts is unsure by about that much, and those from the blank were mostly more negative than the measured ones. This layer's mean shift is negative from the blank and positive from the stack with no layer, so the calculation doesn't show which way it moves a threshold.", "threshold_shift_of_all_cells_V": {"mean": -0.126, "standard_error": 0.064, "cells": 127, "mean_from_the_stack_with_no_layer": 0.138}, "r2SCAN": {"vacuum_step_hafnia_less_silica_eV": -1.932, "slab_gap_eV": 4.246, "highest_filled_state_shares": {"Si": 0.01, "O": 0.93, "Hf": 0.02, "Zr": 0.04, "B": 0.0}, "lowest_empty_state_shares": {"Si": 0.0, "O": 0.4, "Hf": 0.6, "Zr": 0.0, "B": 0.0}, "threshold_shift_V": -0.16, "largest_force_left_eV_per_angstrom": 0.09, "dopants": {"B": {"effective_coordination_number": 2.97, "oxygen_bond_angstrom": 1.367, "share_of_its_oxygens_on_Si": 0.25, "share_of_its_oxygens_on_Hf": 0.67}, "Zr": {"effective_coordination_number": 4.91, "oxygen_bond_angstrom": 2.068, "share_of_its_oxygens_on_Si": 0.26, "share_of_its_oxygens_on_Hf": 0.68}}, "Si_O_Si_bridges": 42, "oxygens_on_one_Si": 12, "O_O_bonds": 0}, "structure_from_the_learned_potentials": {"cell_angstrom": [10.5, 10.5, 29.0], "elements": "Si O Si Si Si O O O O Si O O Si O O O O O Si O O Si O O Si Si O Si O Si O O O O Si O O Si O Si O O O Si Si O Si Si Si O Si O O O Si O O O O O O O O Si O O O O O Si O O O Hf Hf Hf Hf Hf Hf O Hf O Hf O O O O O Hf Hf O O O O Hf O O O Hf O O O O O Hf O O O O Hf Hf Hf Hf O O O O O O O O Hf O Hf O O O Hf O O O O Hf O O O O Hf O Hf O O Hf O O O Zr O Zr B O B Zr O O B O O O O O O O Zr B O", "tags": "1111011000111011111000110010011000100100011110010011110001100100001101111212212111112121222112222111121212112122121122111121122111221122222212221111111111111111111111", "positions_angstrom": [[9.134, 8.476, 12.178], [9.469, 10.066, 12.08], [5.36, 8.693, 10.772], [2.222, 7.211, 9.597], [8.864, 7.868, 6.458], [9.989, 2.161, 12.123], [1.378, 5.885, 9.978], [5.533, 2.681, 6.795], [7.373, 4.471, 6.155], [2.384, 2.802, 9.011], [1.845, 9.778, 13.07], [9.201, 3.899, 10.391], [4.605, 4.593, 11.803], [10.433, 10.126, 8.686], [4.208, 9.616, 10.111], [8.828, 1.115, 9.947], [8.735, 8.069, 10.641], [3.141, 1.588, 9.754], [7.784, 7.479, 9.479], [9.747, 3.645, 5.506], [7.304, 3.575, 8.599], [9.928, 2.061, 5.887], [5.169, 5.672, 12.868], [5.588, 7.884, 16.375], [4.35, 5.27, 8.915], [6.373, 3.944, 7.306], [2.347, 7.218, 13.54], [0.784, 9.171, 7.674], [3.167, 4.187, 8.796], [1.573, 4.618, 10.941], [0.48, 4.672, 12.141], [6.188, 0.344, 5.777], [8.029, 0.079, 7.622], [1.421, 7.861, 8.36], [9.631, 3.74, 11.937], [2.064, 2.247, 7.548], [4.922, 0.519, 8.129], [6.123, 0.661, 12.079], [10.311, 8.581, 6.537], [8.949, 4.845, 6.288], [3.718, 6.763, 8.995], [8.542, 4.267, 12.951], [4.645, 7.594, 11.688], [8.482, 4.546, 9.139], [4.441, 0.653, 9.661], [1.906, 10.106, 6.991], [2.13, 1.106, 6.414], [8.997, 1.008, 11.565], [5.07, 1.144, 6.629], [5.334, 5.141, 7.647], [3.384, 4.295, 16.455], [2.139, 8.137, 10.935], [5.48, 1.29, 10.714], [7.785, 5.891, 9.65], [7.746, 10.481, 6.016], [3.649, 1.097, 5.831], [9.071, 6.394, 5.783], [5.135, 4.871, 10.294], [5.023, 3.259, 12.56], [9.815, 1.931, 7.516], [0.899, 1.515, 5.416], [6.315, 9.589, 11.72], [9.45, 4.824, 7.845], [9.256, 0.728, 8.454], [8.181, 7.773, 7.943], [7.981, 8.925, 5.576], [2.981, 4.651, 11.711], [7.566, 1.352, 12.226], [8.751, 1.072, 5.299], [1.656, 8.27, 12.485], [6.276, 8.021, 9.639], [1.263, 3.268, 10.075], [1.873, 6.281, 19.917], [7.051, 9.088, 23.272], [7.229, 7.458, 15.038], [8.801, 6.503, 22.173], [5.299, 1.252, 22.17], [3.618, 4.766, 19.656], [5.299, 6.501, 22.174], [4.538, 3.116, 16.241], [7.143, 4.784, 19.487], [1.53, 3.64, 19.855], [5.608, 7.426, 18.336], [1.709, 7.232, 16.157], [1.798, 10.382, 23.641], [8.796, 0.745, 19.901], [0.054, 5.095, 21.694], [7.124, 5.569, 15.196], [0.05, 9.09, 23.273], [1.799, 6.502, 22.177], [0.047, 10.344, 21.689], [3.355, 2.759, 18.921], [9.001, 3.586, 19.406], [3.548, 10.339, 21.686], [0.05, 3.838, 23.274], [7.051, 2.365, 21.883], [1.798, 2.688, 23.698], [5.372, 3.709, 19.765], [8.633, 4.33, 14.911], [9.976, 8.759, 18.288], [6.965, 3.343, 17.937], [8.801, 7.939, 23.7], [8.796, 6.094, 20.119], [5.299, 10.38, 23.643], [6.934, 10.212, 19.621], [0.051, 7.62, 21.882], [4.086, 0.492, 17.832], [3.781, 5.273, 17.712], [8.798, 10.381, 23.647], [1.449, 7.469, 18.159], [8.801, 1.252, 22.172], [3.55, 9.088, 23.271], [0.15, 10.444, 19.361], [1.8, 7.942, 23.701], [5.321, 0.974, 20.047], [6.918, 6.019, 18.052], [7.052, 10.338, 21.687], [3.549, 7.614, 21.885], [5.14, 6.222, 20.005], [7.596, 8.571, 18.603], [5.235, 7.683, 14.021], [3.64, 9.936, 19.349], [0.049, 2.372, 21.88], [0.73, 2.329, 15.921], [1.837, 1.212, 19.937], [7.051, 7.615, 21.883], [8.797, 5.13, 23.644], [10.441, 5.024, 19.605], [0.025, 1.18, 17.806], [5.348, 8.928, 19.71], [5.3, 2.688, 23.697], [3.546, 5.087, 21.691], [8.578, 2.157, 18.058], [9.699, 6.136, 14.937], [7.047, 5.089, 21.689], [3.549, 2.365, 21.883], [5.298, 5.129, 23.647], [3.548, 3.836, 23.274], [8.801, 2.689, 23.7], [1.797, 1.254, 22.169], [2.036, 3.449, 16.8], [5.3, 7.939, 23.697], [7.05, 3.836, 23.272], [1.8, 5.131, 23.653], [1.717, 9.187, 19.38], [3.038, 9.545, 15.114], [3.661, 7.757, 15.524], [6.986, 0.84, 17.964], [1.05, 5.866, 14.595], [2.175, 2.501, 19.514], [7.208, 2.803, 14.859], [2.131, 10.243, 14.348], [5.256, 2.176, 18.25], [3.523, 8.062, 17.965], [0.426, 3.86, 14.679], [5.012, 7.011, 12.861], [3.151, 5.27, 15.193], [0.211, 5.936, 17.932], [1.521, 0.863, 14.852], [8.075, 8.06, 13.312], [0.086, 7.8, 12.552], [8.48, 8.238, 16.435], [5.359, 0.799, 13.496], [5.447, 2.591, 14.368], [8.694, 8.471, 17.723], [9.315, 2.925, 16.383]]}, "structure_after_r2SCAN": {"cell_angstrom": [10.5, 10.5, 29.0], "elements": "Si O Si Si Si O O O O Si O O Si O O O O O Si O O Si O O Si Si O Si O Si O O O O Si O O Si O Si O O O Si Si O Si Si Si O Si O O O Si O O O O O O O O Si O O O O O Si O O O Hf Hf Hf Hf Hf Hf O Hf O Hf O O O O O Hf Hf O O O O Hf O O O Hf O O O O O Hf O O O O Hf Hf Hf Hf O O O O O O O O Hf O Hf O O O Hf O O O O Hf O O O O Hf O Hf O O Hf O O O Zr O Zr B O B Zr O O B O O O O O O O Zr B O", "tags": "1111011000111011111000110010011000100100011110010011110001100100001101111212212111112121222112222111121212112122121122111121122111221122222212221111111111111111111111", "positions_angstrom": [[9.122, 8.448, 12.142], [9.464, 10.039, 12.09], [5.342, 8.69, 10.733], [2.221, 7.199, 9.582], [8.864, 7.868, 6.458], [9.989, 2.137, 12.099], [1.371, 5.88, 9.977], [5.533, 2.681, 6.795], [7.373, 4.471, 6.155], [2.384, 2.802, 9.011], [1.81, 9.724, 13.034], [9.226, 3.901, 10.369], [4.59, 4.576, 11.776], [10.433, 10.126, 8.686], [4.183, 9.621, 10.101], [8.814, 1.1, 9.948], [8.732, 8.086, 10.599], [3.15, 1.602, 9.767], [7.769, 7.473, 9.463], [9.747, 3.645, 5.506], [7.304, 3.575, 8.599], [9.928, 2.061, 5.887], [5.094, 5.664, 12.861], [5.474, 7.712, 16.315], [4.35, 5.27, 8.915], [6.373, 3.944, 7.306], [2.34, 7.156, 13.482], [0.784, 9.171, 7.674], [3.167, 4.187, 8.796], [1.561, 4.604, 10.924], [0.469, 4.665, 12.14], [6.188, 0.344, 5.777], [8.029, 0.079, 7.622], [1.421, 7.861, 8.36], [9.621, 3.712, 11.917], [2.064, 2.247, 7.548], [4.922, 0.519, 8.129], [6.118, 0.638, 12.056], [10.311, 8.581, 6.537], [8.949, 4.845, 6.288], [3.718, 6.763, 8.995], [8.508, 4.222, 12.91], [4.629, 7.555, 11.604], [8.479, 4.55, 9.134], [4.439, 0.655, 9.653], [1.906, 10.106, 6.991], [2.13, 1.106, 6.414], [8.992, 0.978, 11.562], [5.07, 1.144, 6.629], [5.334, 5.141, 7.647], [3.288, 4.15, 16.377], [2.136, 8.129, 10.912], [5.51, 1.27, 10.681], [7.774, 5.888, 9.658], [7.746, 10.481, 6.016], [3.649, 1.097, 5.831], [9.071, 6.394, 5.783], [5.139, 4.877, 10.285], [5.053, 3.235, 12.483], [9.815, 1.931, 7.516], [0.899, 1.515, 5.416], [6.288, 9.563, 11.708], [9.45, 4.824, 7.845], [9.256, 0.728, 8.454], [8.181, 7.773, 7.943], [7.981, 8.925, 5.576], [2.966, 4.616, 11.695], [7.566, 1.308, 12.239], [8.751, 1.072, 5.299], [1.632, 8.218, 12.451], [6.266, 8.032, 9.602], [1.251, 3.257, 10.065], [1.742, 6.047, 19.816], [6.926, 8.829, 23.16], [7.099, 7.413, 14.927], [8.676, 6.245, 22.061], [5.173, 0.993, 22.058], [3.485, 4.534, 19.55], [5.174, 6.243, 22.062], [4.442, 2.967, 16.204], [7.023, 4.54, 19.378], [1.394, 3.404, 19.73], [5.479, 7.184, 18.245], [1.652, 7.029, 16.065], [1.672, 10.124, 23.529], [8.676, 0.519, 19.788], [-0.071, 4.836, 21.581], [7.073, 5.529, 15.083], [-0.075, 8.832, 23.16], [1.674, 6.243, 22.065], [-0.079, 10.086, 21.576], [3.232, 2.536, 18.804], [8.891, 3.358, 19.293], [3.422, 10.081, 21.574], [-0.075, 3.58, 23.162], [6.926, 2.106, 21.77], [1.672, 2.43, 23.586], [5.238, 3.476, 19.654], [8.574, 4.263, 14.87], [9.867, 8.555, 18.168], [6.843, 3.106, 17.845], [8.676, 7.681, 23.588], [8.672, 5.857, 20.013], [5.174, 10.122, 23.531], [6.819, 9.979, 19.501], [-0.074, 7.362, 21.77], [3.968, 0.262, 17.73], [3.678, 5.14, 17.628], [8.672, 10.122, 23.535], [1.325, 7.254, 18.052], [8.676, 0.994, 22.06], [3.425, 8.829, 23.159], [0.03, 10.233, 19.235], [1.674, 7.683, 23.589], [5.206, 0.741, 19.939], [6.796, 5.781, 17.955], [6.926, 10.079, 21.575], [3.424, 7.356, 21.773], [5.011, 5.981, 19.916], [7.5, 8.336, 18.517], [5.16, 7.713, 13.938], [3.519, 9.692, 19.233], [-0.076, 2.114, 21.767], [0.625, 2.218, 15.863], [1.724, 0.986, 19.824], [6.925, 7.356, 21.771], [8.671, 4.872, 23.532], [10.317, 4.804, 19.491], [-0.086, 0.987, 17.69], [5.24, 8.7, 19.602], [5.174, 2.43, 23.584], [3.421, 4.829, 21.579], [8.459, 1.943, 17.939], [9.713, 6.009, 14.886], [6.922, 4.83, 21.576], [3.424, 2.107, 21.771], [5.172, 4.871, 23.534], [3.423, 3.578, 23.162], [8.676, 2.43, 23.588], [1.672, 0.995, 22.057], [1.924, 3.342, 16.74], [5.175, 7.681, 23.585], [6.925, 3.578, 23.16], [1.674, 4.873, 23.541], [1.583, 8.972, 19.273], [2.958, 9.452, 15.095], [3.56, 7.657, 15.449], [6.869, 0.604, 17.845], [1.015, 5.692, 14.441], [2.054, 2.272, 19.397], [7.138, 2.75, 14.817], [2.068, 10.161, 14.321], [5.133, 1.937, 18.149], [3.404, 7.878, 17.895], [0.352, 3.701, 14.579], [4.949, 7.002, 12.798], [3.093, 5.068, 15.071], [0.073, 5.741, 17.828], [1.454, 0.767, 14.827], [8.05, 8.0, 13.247], [0.066, 7.748, 12.506], [8.357, 8.159, 16.317], [5.312, 0.784, 13.453], [5.374, 2.572, 14.31], [8.578, 8.295, 17.618], [9.234, 2.851, 16.35]]}, "run_times": ["melt and quench of 2 cells with the learned potential PET-MAD, 64 runs (166 atoms): 2,030 to 6,661 s each on 4 vCPUs (AMD EPYC, Intel Xeon).", "r²SCAN relaxation, 127 runs (166 atoms): 93 to 760 s each on 16 vCPUs (AMD EPYC, Intel Xeon).", "HSE06 single point, 4 runs (166 atoms): 392 to 608 s each on 16 vCPUs (AMD EPYC)."]}